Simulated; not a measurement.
{"formula": "LiTiIrSi", "space_group": "F-43m", "property": "spin–orbit splittings at the band edges", "method": {"name": "r²SCAN with spin–orbit coupling", "program": "dft", "known_error": "In our tests on 11 semiconductors with no atom heavier than tellurium, r²SCAN's split-off energies were typically 5% under the measured ones (in Carrier and Wei, arXiv:cond-mat/0403409), while its gaps are usually too narrow, and its spin splittings have had only one test against measurement (Sakano et al., arXiv:1205.3005)."}, "notes": ["The bands, and so the gap, were made self-consistent with spin–orbit coupling, with no atom moved.", "Coordinates of k are in the reciprocal axes of the conventional cell.", "The remaining notes are on the crystal's structure and ground state.", "In an intermetallic compound, boride, carbide or silicide of a transition metal, the gap in r²SCAN can be too wide as well as too narrow."], "values": {"r²SCAN_gap_without_the_coupling_eV": 1.22, "r²SCAN_gap_with_the_coupling_eV": 1.17, "valence_top_at": "near k = (0.47, 0.47, 0.47)", "conduction_bottom_at": "X", "valence_spin_splitting_meV": 14, "valence_spin_splitting_coefficient_α_eV_Å": 0.14, "conduction_spin_splitting_meV": 0, "conduction_spin_splitting_coefficient_α_eV_Å": "under 0.05"}, "structure": {"cell": {"a": 5.955}, "sites": [["Li", "4a", 0, 0, 0], ["Ti", "4c", 0.25, 0.25, 0.25], ["Ir", "4b", 0.5, 0.5, 0.5], ["Si", "4d", 0.75, 0.75, 0.75]], "relaxed_in": "r²SCAN", "starting_structure": "a calculated one from the Open Quantum Materials Database"}, "ground_state": {"method": "r²SCAN", "program": "dft", "energy_above_hull_meV_per_atom": 0, "magnetic_order": "none"}, "notes_on_the_results": {"notes": ["Without the coupling, neither edge is a threefold level that lies clear of the other bands, so no split-off energy is given.", "Spins at the valence edge: the band's two branches lie 14 meV apart. The edge lies 0.051 Å⁻¹ from L, where time reversal makes them meet, and 1.8 meV higher than the band there. Near L they part by 2αk, with a linear coefficient α of 0.14 eV Å along [1 1 1] and next to nothing across it. The two branches carry next to no spin.", "Spins at the conduction edge: the band's two branches lie within 1 meV of each other. Near X they have no splitting that is linear in k, or one with a coefficient under 0.05 eV Å. The fit gives about 0.016, which is too small to be resolved here."]}, "run_times": {"this_property": ["r²SCAN+SOC single point with band energies (4 atoms, 6×6×6 k-mesh, with a search for the band edges over many further k-points): 13 s on 4 vCPUs (Intel Xeon)."]}}